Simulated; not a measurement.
{"formula": "C2H3CuO2", "space_group": "P2_1/m", "property": "lattice thermal conductivity", "of": {"temperature_K": 600}, "method": {"name": "the phonons' Boltzmann equation by relaxation times, with three-phonon and isotope scattering, and wave-like tunnelling between branches, on forces from r²SCAN+rVV10", "program": "The DFT code and phono3py 4.13, with our own scripts for the force constants", "known_error": "In our tests near 300 K, some in PBEsol, crystals that were too anharmonic for this method or had imaginary modes came out at 0.3 to 4 times the measured value."}, "notes": ["Hydrogen's zero-point motion is large, and its effect on the force constants is left out. An element's sites are numbered in the order in which the structure lists them.", "Wavevectors q are in the reciprocal axes of the conventional cell.", "The remaining notes are on the crystal's structure and ground state.", "r²SCAN binds monovalent Cu in oxides too weakly against divalent Cu and the metal, by about 0.1 eV for each Cu atom in our test against measurement. So it makes Cu₂O unstable against CuO and Cu, though the real one is stable.", "r²SCAN+rVV10 puts Cu's and Ag's filled d levels too high, so such a compound's gap is typically 0.6 to 1.1 eV too narrow, and can close."], "caution": "Some of these results are doubtful; see the notes after them.", "values": {"conductivity_W_per_m_K": null}, "structure": {"cell": {"a": 5.136, "b": 5.762, "c": 9.839, "beta": 92.63}, "sites": [["Cu", "2e", 0.0875, 0.25, 0.0405], ["Cu", "2e", 0.6618, 0.25, 0.9171], ["H", "2e", 0.4051, 0.25, 0.6259], ["H", "2e", 0.6399, 0.25, 0.4188], ["H", "4f", 0.1264, 0.0977, 0.559], ["H", "4f", 0.3811, 0.0984, 0.3287], ["C", "2e", 0.0741, 0.25, 0.7518], ["C", "2e", 0.1938, 0.25, 0.6161], ["C", "2e", 0.5088, 0.25, 0.3289], ["C", "2e", 0.6546, 0.25, 0.2008], ["O", "2e", 0.2226, 0.25, 0.8585], ["O", "2e", 0.5145, 0.25, 0.0899], ["O", "2e", 0.8277, 0.25, 0.7517], ["O", "2e", 0.9, 0.25, 0.2057]], "relaxed_in": "r²SCAN+rVV10", "starting_structure": "a measured one from the Crystallography Open Database"}, "ground_state": {"method": "r²SCAN+rVV10", "program": "dft", "energy_above_hull_meV_per_atom": 153, "magnetic_order": "none"}, "notes_on_the_results": {"notes": ["The conductivity isn't settled, since the fitted force constants give imaginary phonons, among them one of 45i cm⁻¹ at q = (1/3, 0, 0) (in the Brillouin zone of P2_1/m), moving the atoms mostly along b, with 34% of its kinetic energy on H (28% on H3), 33% on C (18% on C2) and 23% on Cu (15% on Cu2), so the crystal is probably unstable at 0 K in this method.", "With the imaginary modes simply left out, phono3py gives 1.7 W/(m K) at 600 K, as a mean over directions, with principal values from 1.4 to 2.0. That is by relaxation times and tunnelling, and without four-phonon scattering. It may be far off, and counts as no value. In our test in DFT, five real crystals with modes of up to 110i cm⁻¹ came out at 0.3 to 1.9 times their measured conductivities.", "Its harmonic spectrum, by frozen waves, leaves it unsettled whether any mode is imaginary. The lowest came out at 45i cm⁻¹ at Γ.", "The remaining notes are on the crystal's structure and ground state.", "Its volume ends 8% smaller and its cell's b ends 7% shorter than in the measured structure from which it began. The calculation leaves out thermal and zero-point expansion."]}, "run_times": {"this_property": ["Drawing of randomly displaced supercells: 4 s on 4 vCPUs (AMD EPYC).", "r²SCAN+rVV10 single point, 74 runs: from 10 s (96 atoms, 8 k-points) to 34 s (160 atoms, 12 k-points) on 16 vCPUs (AMD EPYC), summing to 24 min.", "r²SCAN DFPT permittivity and Born charges with their ground state (32 atoms, 48 k-points, further k-points of its own for the field's response): 26 s on 16 vCPUs (AMD EPYC).", "phono3py, harmonic phonons, after a fit of force constants to given forces (32 atoms, 147 q-points): 5.3 min on 16 vCPUs (AMD EPYC).", "phono3py, phonon Boltzmann transport by relaxation times with three-phonon scattering, after a fit of force constants to given forces (32 atoms, 147 q-points): 7.9 min on 16 vCPUs (AMD EPYC).", "Together these used 9.9 vCPU-hours."]}}